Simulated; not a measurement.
{"formula": "C5H6MnN2O6", "space_group": "P2_1/c", "property": "orbital make-up of the electronic states", "method": {"name": "r²SCAN+U+rVV10 (U = 1.7 eV on Mn), with Löwdin's projections of the states", "program": "our DFT code", "known_error": "In our tests on eleven compounds of Cr to Ni, VASP's U, which acts on other orbitals than our DFT code's, gave the d states 1 to 9 points more of the valence edge, in one made the lowest empty state another band's, and moved the d states' centre up by up to 0.4 eV and the anion's p down by up to 0.6 in the five where those were compared, while another choice of orbitals often changes a share by 10 to 60% of itself."}, "notes": ["Our DFT code projects the states on free atoms' orbitals, made orthogonal by Löwdin's method, and our own script averages over energy, so counts and shares are approximate.", "A shell's centre is the mean energy of the middle 80% of its filled states, over all its element's atoms, and its marks are the means around their 10% and 90% points. Its count includes its share of the bonds, so a formally empty shell has one too.", "Energies are from the valence-band top, and states are counted down to −12 eV. A shell may have gaps between its marks, so its centre is a mean and needn't be a level. Weight in a distant band can pull a mark far out, and the centre too.", "The U lowers the filled states of the shell that it acts on and raises the empty ones, so these figures depend on its size.", "The shares of the highest filled and the lowest empty state are means over any states that are degenerate with them. Those within 0.3 eV can differ, since a flatter band nearby can outweigh that state.", "The rest of the states lies in shells that aren't named, such as most elements' outer s, or in no orbital, as between the atoms. Most metals' empty p shells aren't projected on, so their neighbours' counts and shares take in part of that weight.", "The remaining notes are on the crystal's structure and ground state.", "In our tests on oxides of divalent Mn or Ni, the gap in r²SCAN with a U was mostly too narrow, by up to 1.8 eV.", "r²SCAN+U+rVV10 can choose the wrong magnetic order, or give one to a crystal that really has none."], "caution": "Some of these results are doubtful; see the notes after them.", "structure": {"cell": {"a": 6.304, "b": 6.07, "c": 19.843, "beta": 91.52}, "sites": [["Mn", "4e", 0.0769, 0.1604, 0.2993], ["C", "4e", 0.1014, 0.6482, 0.3473], ["C", "4e", 0.1763, 0.5136, 0.4052], ["C", "4e", 0.2167, 0.5611, 0.4733], ["C", "4e", 0.2853, 0.1372, 1.001], ["C", "4e", 0.3473, 0.21, 0.0701], ["O", "4e", 0.0514, 0.5393, 0.2941], ["O", "4e", 0.0939, 0.6476, 0.8533], ["O", "4e", 0.2572, 0.6809, 0.1683], ["O", "4e", 0.3369, 0.0733, 0.1174], ["O", "4e", 0.3731, 0.1782, 0.2488], ["O", "4e", 0.4036, 0.0917, 0.5759], ["N", "4e", 0.2185, 0.1988, 0.8923], ["N", "4e", 0.2826, 0.2137, 0.4503], ["H", "4e", 0.1966, 0.7151, 0.4995], ["H", "4e", 0.2846, 0.6813, 0.6437], ["H", "4e", 0.3068, 0.5623, 0.1381], ["H", "4e", 0.3518, 0.0613, 0.4508], ["H", "4e", 0.3832, 0.1483, 0.2002], ["H", "4e", 0.5138, 0.1743, 0.2707]], "relaxed_in": "r²SCAN+U+rVV10 (U = 1.7 eV on Mn)", "starting_structure": "a measured one from the Crystallography Open Database"}, "values": {"filled_shells": {"Mn 3d": {"electrons_per_atom": 5.2, "centre_eV": -2.08, "lower_mark_eV": -4.7, "upper_mark_eV": -0.2}, "C 2p": {"electrons_per_atom": 2.2, "centre_eV": -5.81, "lower_mark_eV": -10.2, "upper_mark_eV": -1.7}, "O 2p": {"electrons_per_atom": 4.8, "centre_eV": -4.3, "lower_mark_eV": -8.3, "upper_mark_eV": -1.7}, "N 2p": {"electrons_per_atom": 3.2, "centre_eV": -5.73, "lower_mark_eV": -10.1, "upper_mark_eV": -1.7}, "H 1s": {"electrons_per_atom": 0.4, "centre_eV": -7.8, "lower_mark_eV": -10.2, "upper_mark_eV": -5.2}}, "shares_within_0.3_eV_of_the_valence_band_top_percent": {"Mn 3d": 58, "O 2p": 23, "N 2p": 7, "C 2p": 3, "the rest": 8}, "shares_within_0.3_eV_of_the_conduction_band_bottom_percent": {"C 2p": 37, "N 2p": 37, "O 2p": 18, "Mn 3d": 3, "H 1s": 1, "the rest": 4}, "shares_of_the_highest_filled_state_percent": {"Mn 3d": 57, "O 2p": 25, "N 2p": 7, "C 2p": 3, "the rest": 7}, "shares_of_the_lowest_empty_state_percent": {"N 2p": 46, "C 2p": 30, "O 2p": 15, "Mn 3d": 2, "H 1s": 2, "the rest": 5}}, "ground_state": {"method": "r²SCAN+U+rVV10", "program": "our DFT code", "energy_above_hull_meV_per_atom": 146, "magnetic_order": "antiferromagnetic"}, "notes_on_the_results": {"notes": ["What a shell has below the lowest energy that is counted, as in the 2s bands of N, O and F, is left out, so its count can be short. That limit may run through a band here, so the marks and centres of C 2p, N 2p and H 1s may depend on it."]}, "run_times": {"this_property": ["Our DFT code, r²SCAN+U+rVV10 single point with density of states (80 atoms, 48 k-points, 243-point k-mesh for the density of states, spin-polarised): 15 min on 16 vCPUs (AMD EPYC)."]}}